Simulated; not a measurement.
{"formula": "Na3MoO3F3", "space_group": "R3", "property": "Raman spectrum", "method": {"name": "harmonic modes at Γ, from force constants, Born charges and Raman tensors by perturbation theory in r²SCAN, with Placzek's formula for a powder's areas at 532 nm and 300 K, off resonance", "program": "The DFT code, with our own scripts for the modes, their symmetries and their areas", "known_error": "In our tests on 40 insulators, half of 110 measured Raman lines were met within 1.4%, and nine in ten within 7%; the line of largest area was the one that is measured strongest in 8 of 10 crystals (whose spectra we took from memory), and no efficiency was set against a measured one."}, "notes": ["Strongest means of largest area. Widths aren't calculated, and a narrow line may stand taller.", "Only a few kinds of bond are examined in naming a mode's motion, so it may also stretch others.", "Stability away from Γ wasn't calculated.", "The remaining notes are on the crystal's structure and ground state.", "In a wide-gap oxide of Ti, V, Nb, Ta, Mo or W, the gap in r²SCAN is typically 0 to 15% below the measured edge of absorption, by our tests."], "structure": {"cell": {"a": 5.591, "c": 14.544}, "sites": [["Na", "3a", 0, 0, 0], ["Na", "3a", 0, 0, 0.2187], ["Na", "3a", 0, 0, 0.502], ["Mo", "3a", 0, 0, 0.7279], ["O", "9b", 0.029, 0.4064, 0.4448], ["F", "9b", 0.0796, 0.6916, 0.291]], "relaxed_in": "r²SCAN", "starting_structure": "a measured one from the Crystallography Open Database"}, "values": {"lines_allowed_by_symmetry": 18, "strongest_line_cm-1": 919, "strongest_line_percent_of_area": 34, "strongest_line_efficiency_1e-9_per_cm_per_sr": 60, "total_efficiency_1e-9_per_cm_per_sr": 180, "lines": [{"frequency_cm-1": 130, "symmetry": "A", "area_percent_of_strongest": 3, "kinetic_energy_and_motion": "Na 62%, F 26%"}, {"frequency_cm-1": 135, "symmetry": "E", "area_percent_of_strongest": 16, "kinetic_energy_and_motion": "O 49%, F 38%"}, {"frequency_cm-1": 185, "symmetry": "A", "area_percent_of_strongest": "<1", "kinetic_energy_and_motion": "Na 49%, O 33%, F 18%"}, {"frequency_cm-1": 190, "symmetry": "A", "area_percent_of_strongest": "<1", "kinetic_energy_and_motion": "Na 81%, F 17%"}, {"frequency_cm-1": 197, "symmetry": "E", "area_percent_of_strongest": 1, "kinetic_energy_and_motion": "Na 75%"}, {"frequency_cm-1": 210, "symmetry": "E", "area_percent_of_strongest": 2, "kinetic_energy_and_motion": "Na 81%"}, {"frequency_cm-1": 227, "symmetry": "E", "area_percent_of_strongest": 5, "kinetic_energy_and_motion": "Na 53%, F 33%"}, {"frequency_cm-1": 234, "symmetry": "A", "area_percent_of_strongest": 3, "kinetic_energy_and_motion": "Na 64%, F 23%"}, {"frequency_cm-1": 239, "symmetry": "E", "area_percent_of_strongest": 9, "kinetic_energy_and_motion": "Na 44%, O 23%, F 21%"}, {"frequency_cm-1": 247, "symmetry": "A", "area_percent_of_strongest": "<1", "kinetic_energy_and_motion": "O 60%, F 24%, Na 16%; turns MoO₃ groups"}, {"frequency_cm-1": 301, "symmetry": "E", "area_percent_of_strongest": 1, "kinetic_energy_and_motion": "F 72%"}, {"frequency_cm-1": 332, "symmetry": "A", "area_percent_of_strongest": 4, "kinetic_energy_and_motion": "F 82%"}, {"frequency_cm-1": 374, "symmetry": "E", "area_percent_of_strongest": 41, "kinetic_energy_and_motion": "F 56%, O 40%"}, {"frequency_cm-1": 383, "symmetry": "A", "area_percent_of_strongest": 15, "kinetic_energy_and_motion": "O 78%; bends MoO₃ groups"}, {"frequency_cm-1": 396, "symmetry": "E", "area_percent_of_strongest": 41, "kinetic_energy_and_motion": "O 59%, F 37%"}, {"frequency_cm-1": 442, "symmetry": "A", "area_percent_of_strongest": "<1", "kinetic_energy_and_motion": "F 74%, Mo 24%; stretches Mo–F"}, {"frequency_cm-1": 835, "symmetry": "E", "area_percent_of_strongest": 53, "kinetic_energy_and_motion": "O 82%, Mo 18%; stretches Mo–O antisymmetrically"}, {"frequency_cm-1": 919, "symmetry": "A", "area_percent_of_strongest": 100, "kinetic_energy_and_motion": "O 94%; stretches Mo–O symmetrically"}], "optical_modes_by_where_symmetry_allows_them": {"Raman and infrared": "9A + 9E"}, "mean_electronic_permittivity": 2.44}, "ground_state": {"method": "r²SCAN", "program": "dft", "energy_above_hull_meV_per_atom": 0, "magnetic_order": "none"}, "notes_on_the_results": {"notes": ["In the vibration at 919 cm⁻¹, with the largest move of an atom taken as 0.1 Å, the first-order changes of length include +0.11 Å for Mo–O (1.75 Å long) and −0.08 to −0.02 Å for Na–O (2.35 to 2.46 Å long, and changing most at 2.42).", "Polar modes are given at their transverse frequencies, with only the Raman area that is scattered within about 15 cm⁻¹ of those. Their longitudinal and oblique waves scatter at other frequencies, up to 937 cm⁻¹, and are left out of the lines, the total and the shares."]}, "run_times": {"this_property": ["r²SCAN DFPT Γ-point phonons, permittivity and Born charges with their ground state (10 atoms, 4×4×4 k-mesh, further k-points of its own for the field's response): 13 s on 16 vCPUs (AMD EPYC).", "r²SCAN DFPT Raman tensors and χ⁽²⁾ with their ground state (10 atoms, 3×3×3 k-mesh, further k-points of its own for the field's response): 21 s on 16 vCPUs (AMD EPYC).", "Together these used 9.1 vCPU-minutes."]}}